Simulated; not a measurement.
{"formula": "BaSrMn2O5", "space_group": "P4/mmm", "property": "infrared spectrum", "method": {"name": "r²SCAN+U (U = 1.7 eV on Mn), from the harmonic vibrations at Γ and the Born charges, with those charges from Berry phases, and with the electronic permittivity in HSE06", "program": "dft", "known_error": "In our tests of r²SCAN on 200 measured infrared and Raman lines of 41 crystals, half of the frequencies were within 1.6% and nine in ten within 7%, soft ones worst, but no intensity was compared with a measurement; none of those tests was on a magnet."}, "notes": ["In our tests HSE06's electronic permittivity was 5% below the measured one in MnO, and 7 to 25% below PBEsol+U's in four oxides.", "By symmetry, the optical modes are 2A1g + B1g + 3Eg, seen in Raman spectra alone; 4A2u + 5Eu, seen in infrared spectra alone; and B2u, seen in neither.", "Only a few kinds of bond are examined in naming a mode's motion, so it may also stretch others.", "The lines are at their harmonic, transverse frequencies. Stability away from Γ wasn't calculated. Intensities are areas, averaged over directions and for a mole of the formula as it's written. A relative one has the largest as 100, and is null where symmetry forbids the line. Brackets give the direction of the field that is absorbed. Only the main shares of the kinetic energy are given.", "The remaining notes are on the crystal's structure and ground state.", "In our tests on oxides, the gap in r²SCAN with a U missed measured ones by 0.5 eV on average, and was about as often too wide as too narrow.", "r²SCAN+U can choose the wrong magnetic order, or give one to a crystal that really has none."], "values": {"infrared_active_lines": 9, "strongest_line_cm-1": 329, "its_intensity_km_per_mol": 4322, "total_intensity_km_per_mol": 9538, "highest_polar_longitudinal_frequency_cm-1": 703, "lines": [{"frequency_cm-1": 111, "symmetry": "Eu (⊥ c)", "relative_intensity": 1, "raman_active": false, "kinetic_energy": "Ba 57%, Sr 34%"}, {"frequency_cm-1": 136, "symmetry": "A2u (∥ c)", "relative_intensity": 3, "raman_active": false, "kinetic_energy": "Ba 64%, O 17%, Mn 17%"}, {"frequency_cm-1": 155, "symmetry": "Eg", "relative_intensity": null, "raman_active": true, "kinetic_energy": "Mn 71%, O 29%"}, {"frequency_cm-1": 188, "symmetry": "Eu (⊥ c)", "relative_intensity": 3, "raman_active": false, "kinetic_energy": "Sr 42%, Mn 38%"}, {"frequency_cm-1": 207, "symmetry": "A2u (∥ c)", "relative_intensity": 6, "raman_active": false, "kinetic_energy": "Sr 75%"}, {"frequency_cm-1": 219, "symmetry": "B2u", "relative_intensity": null, "raman_active": false, "kinetic_energy": "O 100%"}, {"frequency_cm-1": 232, "symmetry": "A1g", "relative_intensity": null, "raman_active": true, "kinetic_energy": "Mn 76%, O 24%"}, {"frequency_cm-1": 280, "symmetry": "B1g", "relative_intensity": null, "raman_active": true, "kinetic_energy": "O 100%"}, {"frequency_cm-1": 293, "symmetry": "Eu (⊥ c)", "relative_intensity": 15, "raman_active": false, "kinetic_energy": "O 94%"}, {"frequency_cm-1": 329, "symmetry": "Eu (⊥ c)", "relative_intensity": 100, "raman_active": false, "kinetic_energy": "O 72%, Mn 26%", "motion": "stretches Mn–O"}, {"frequency_cm-1": 335, "symmetry": "A2u (∥ c)", "relative_intensity": 16, "raman_active": false, "kinetic_energy": "O 62%, Mn 38%"}, {"frequency_cm-1": 335, "symmetry": "Eg", "relative_intensity": null, "raman_active": true, "kinetic_energy": "O 74%, Mn 26%", "motion": "stretches Mn–O"}, {"frequency_cm-1": 432, "symmetry": "A1g", "relative_intensity": null, "raman_active": true, "kinetic_energy": "O 76%, Mn 24%"}, {"frequency_cm-1": 480, "symmetry": "Eg", "relative_intensity": null, "raman_active": true, "kinetic_energy": "O 97%", "motion": "stretches Mn–O"}, {"frequency_cm-1": 483, "symmetry": "Eu (⊥ c)", "relative_intensity": 67, "raman_active": false, "kinetic_energy": "O 97%", "motion": "stretches Mn–O"}, {"frequency_cm-1": 557, "symmetry": "A2u (∥ c)", "relative_intensity": 9, "raman_active": false, "kinetic_energy": "O 93%", "motion": "stretches Mn–O"}]}, "structure": {"cell": {"a": 3.866, "c": 7.925}, "sites": [["Ba", "1a", 0, 0, 0], ["Sr", "1b", 0, 0, 0.5], ["Mn", "2h", 0.5, 0.5, 0.2542], ["O", "1c", 0.5, 0.5, 0], ["O", "4i", 0, 0.5, 0.2871]], "relaxed_in": "r²SCAN+U (U = 1.7 eV on Mn)", "starting_structure": "a calculated one from the Alexandria database"}, "ground_state": {"method": "r²SCAN+U", "program": "dft", "energy_above_hull_meV_per_atom": 29, "magnetic_order": "antiferromagnetic"}, "notes_on_the_results": {"notes": ["The Born charges, as means over directions and each element's atoms, are 2.68 for Ba, 2.61 for Sr, 3.76 for Mn and −2.56 for O. A line's dipole needn't follow from the mean Born charges, since their principal values run from 2.15 to 3.52 for Sr, from 1.79 to 4.75 for Mn and from −4.55 to −1.60 for O."]}, "run_times": {"this_property": ["r²SCAN+U finite-difference Γ-point phonons with their ground state (18 atoms, 64 k-points, spin-polarised): 2.1 min on 16 vCPUs (Intel Xeon).", "r²SCAN+U single point with Berry-phase polarisation, 4 runs (18 atoms, 144 k-points, spin-polarised): 58 to 72 s each on 4 vCPUs (Intel Xeon), summing to 4.3 min.", "r²SCAN+U single point with Berry-phase polarisation, 9 runs (18 atoms, 144 k-points, spin-polarised): 13 to 48 s each on 16 vCPUs, summing to 4.6 min.", "HSE06 single point (18 atoms, 36 k-points, spin-polarised): 2.1 min on 16 vCPUs (Intel Xeon).", "HSE06 DFPT permittivity and Born charges with their ground state (18 atoms, 36 k-points, further k-points of its own for the field's response, spin-polarised): 5.7 min on 32 vCPUs (Intel Xeon).", "Together these used 5.6 vCPU-hours."]}}